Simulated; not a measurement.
{"formula": "Ca4SiSb", "space_group": "P4/mmm", "property": "optical response and colour of a metal", "method": {"name": "r²SCAN", "program": "dft", "known_error": "In our tests on 21 metals, its reflectance near 633 nm missed the measured one by 4 percentage points in the median, but by 19 to 28 in copper, TiN and AuAl₂, and in an earlier test by 38 in VN."}, "notes": ["The spectrum is that of independent particles, without local fields or spin–orbit coupling. The free electrons' damping isn't calculated, but taken as 0.1 eV. The transitions between bands are smeared by 0.1 eV, and their lifetimes, which would smooth peaks and dips, are left out.", "A reflectance is a flat surface's at normal incidence, and the colour is that of its mirror reflection in daylight. They and ε are means over polarisations. The film is free-standing and has that mean ε, and the sunlight is AM1.5G. The sphere is far smaller than the wavelength, and a value for a range is a mean over photon energy.", "The lowest plasmon is taken as the first energy at which ε₁ rises through zero with an ε₂ under 2, or under 5 if that zero is sharp. The strongest peak of energy loss can lie far higher."], "structure": {"cell": {"a": 5.12, "c": 7.312}, "sites": [["Ca", "4i", 0, 0.5, 0.2323], ["Si", "1a", 0, 0, 0], ["Sb", "1d", 0.5, 0.5, 0.5]], "relaxed_in": "r²SCAN", "starting_structure": "a guess, made by putting other elements into a known structure and scaling its cell"}, "values": {"unscreened_plasma_energy_of_free_electrons_eV": 2.47, "polarisation_of_plasmon_and_onset": "none, as they are those of the mean ε", "lowest_plasmon_eV": 0.83, "interband_onset_eV": null, "width_of_clear_window_above_plasmon_eV": 0.36, "reflectance_percent": {"450 nm": 32, "550 nm": 30, "633 nm": 27, "650 nm": 26}, "permittivity_at_633_nm": {"ε1": 8.5, "ε2": 3.8}, "interband_ε2": {"0.5 eV": 0.63, "0.75 eV": 0.06, "1 eV": 0.11, "1.25 eV": 1.2, "1.5 eV": 3.0, "2 eV": 3.9, "3 eV": 10, "5 eV": 7.7}, "colour_CIELAB": {"L*": 62, "a*": -2, "b*": -4, "C*": 4}, "sunlight_absorbed_by_an_opaque_piece_percent": 70, "daylight_through_a_10_nm_film_percent": 53, "width_of_hyperbolic_range_eV": 0.0, "absorption_of_a_small_sphere_in_water_um2_per_um3": {"400 to 700 nm": 8.7, "700 to 1350 nm": 2.7}, "mean_interband_ε2_from_800_to_2500_nm": 0.8}, "ground_state": {"method": "r²SCAN", "program": "dft", "energy_above_hull_meV_per_atom": 22, "magnetic_order": "none"}, "notes_on_the_results": {"notes": ["With the transitions between bands, the lowest plasmon lies at 0.83 eV, where the mean ε₁ rises through zero and ε₂, with the free electrons' part, is 1.1. By axis, the lowest plasmons are: 0.83 eV across c and 0.84 eV along c.", "Up to 8 eV, the mean ε₂ of the transitions between bands has a local peak of 13 at 3.6 eV. It is already over 1 at 0.3 eV, the lowest energy that is looked at, so no onset is given. But it falls under 1 higher up. Counting only energies below 5 eV, it stays there longest from 0.47 eV, and that stretch ends at 1.19 eV. It stays under 1 from the plasmon up to 1.19 eV, which is a clear window of 0.36 eV.", "Between 0.5 and 5 eV, a small sphere of it in water absorbs with its most prominent peak at 0.72 eV, where its cross-section for each volume is 45 μm² per μm³ and ε is −3.4 + 1.7i. By 5 eV that cross-section has risen further, to 64. The sphere's plasmon needs ε₁ near −3.5 and a small ε₂.", "From 3.83 eV to 4.43 eV, ε₁ is negative for one polarisation and positive for another, and that is the widest of several such stretches. But to count as hyperbolic it has to be larger in size than ε₂ in both, and no such range is 0.05 eV wide. Within that stretch it comes nearest at 4.12 eV, where ε is 1.0 + 8.0i across c and −2.3 + 7.6i along c."]}, "run_times": {"this_property": ["r²SCAN single point with independent-particle optics (6 atoms, 294 k-points, 147-point k-mesh for the optics, 103 bands, k·p interpolation between the k-points): 52 s on 4 vCPUs (AMD EPYC)."]}}